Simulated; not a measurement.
{"formula": "YCo6Ge6", "space_group": "Immm", "property": "relaxed structure and formation energy", "method": {"name": "r²SCAN", "program": "dft", "known_error": "On magnetic metals in our tests, it missed measured formation enthalpies by 0.08 eV per atom and volumes by 2% on average. Its competing phases and elements may have used any of our builds. Put on one zero, their energies agreed within 0.13 meV per atom in nine of ten, but about one magnetic run in fifty ended in another state."}, "notes": ["A learned potential took the relaxation's first steps, and DFT finished it. No distortion of lower symmetry was looked for, except any that an order of spins or orbitals brings, so the crystal may be unstable against one.", "The hull is built from a list of measured and predicted phases of these elements, in the same method. Most of those were relaxed by a learned potential and then loosely by DFT, which in a few left the potential's cell as it was.", "In our tests the cohesive energies of 22 transition metals missed by 0.4 eV per atom on average, and a compound carries its elements' errors in proportion.", "The states at the Fermi level are averaged over about 0.1 eV.", "A label such as Co1 counts that element's sites, in the structure's order.", "The formation energy is relative to hcp Y (ferromagnetic in r²SCAN, unlike the real metal; the moments lower that metal by about 40 meV per Y atom), ferromagnetic fcc Co (lower in r²SCAN than its usual form) and diamond Ge.", "r²SCAN puts the magnetic metals Cr, Fe and Co too low in energy beside many of their compounds, so one that has been made can seem unstable, most of all where that element is among its competing phases. In our tests, the formation energies of CoSb, Co₂P, Zr₂Co, HfCo₂, FeGe, FeSi and Cr₃Si lay about 0.1 to 0.2 eV per atom above measured ones, but those of Pt's alloys with Cr or Fe (CrPt₃, FePt, FePt₃ and Fe₃Pt) lay about as far below.", "r²SCAN can give a metal moments that are too large, or that the real one lacks, and can choose the wrong order."], "structure": {"cell": {"a": 5.083, "b": 7.8, "c": 8.752}, "sites": [["Y", "2a", 0, 0, 0], ["Co", "4h", 0, 0.247, 0.5], ["Co", "8k", 0.25, 0.25, 0.25], ["Ge", "4g", 0, 0.3456, 0], ["Ge", "4i", 0, 0, 0.3365], ["Ge", "4j", 0.5, 0, 0.1696]], "relaxed_in": "r²SCAN", "before_relaxation": {"source": "a calculated one from the Alexandria database", "space_group": "Immm", "cell": {"a": 5.099, "b": 7.858, "c": 8.814}, "sites": [["Y", "2a", 0, 0, 0], ["Co", "4h", 0, 0.2475, 0.5], ["Co", "8k", 0.25, 0.25, 0.25], ["Ge", "4g", 0, 0.345, 0], ["Ge", "4i", 0, 0, 0.3369], ["Ge", "4j", 0.5, 0, 0.1696]]}}, "values": {"formation_energy_eV_per_atom": -0.2, "energy_above_hull_meV_per_atom": 78, "cohesive_energy_eV_per_atom": 4.49, "band_gap_eV": 0.0, "states_at_fermi_level_per_eV_per_atom": 0.2, "unenhanced_sommerfeld_coefficient_mJ_per_K2_per_mol_of_atoms": 0.48, "density_g_per_cm3": 8.41, "volume_Å3_per_atom": 13.35, "magnetic_order": "antiferromagnetic", "kind_of_order_is_decided_in_this_method": true, "net_moment_μB_per_formula_unit": 0.0, "dimensions_of_bonding": 3, "is_polar": false, "nearest_neighbours_Å": {"Co–Ge": 2.4, "Ge–Ge": 2.41, "Y–Ge": 2.7}, "neighbours": {"Y": "8 Ge (2 at 2.70, 4 at 2.94 and 2 at 2.95 Å) and 12 Co (8 at 3.19 and 4 at 3.22 Å)", "Co1": "6 Ge (2 at 2.40, 2 at 2.47 and 2 at 2.64 Å), 4 Co at 2.53 Å and 2 Y at 3.22 Å", "Co2": "6 Ge (2 at 2.43, 2 at 2.45 and 2 at 2.64 Å), 4 Co (2 at 2.53 and 2 at 2.54 Å) and 2 Y at 3.19 Å", "Ge1": "1 Ge at 2.41 Å, 6 Co at 2.64 Å and 1 Y at 2.70 Å", "Ge2": "6 Co (2 at 2.40 and 4 at 2.45 Å), 3 Ge (1 at 2.86 and 2 at 2.93 Å) and 1 Y at 2.95 Å", "Ge3": "6 Co (4 at 2.43 and 2 at 2.47 Å), 3 Ge (2 at 2.93 and 1 at 2.97 Å) and 2 Y at 2.94 Å"}, "lowest_mixture_of_other_formulas": [{"formula": "CoGe", "space_group": "Pnma", "share_of_atoms": 0.615, "formation_energy_eV_per_atom": -0.104, "structure_is_by_analogy": true}, {"formula": "YCo2Ge2", "space_group": "I4/mmm", "share_of_atoms": 0.385, "formation_energy_eV_per_atom": -0.557, "structure_is_from": "the Materials Project"}], "energy_above_that_mixture_meV_per_atom": 78}, "measured": ["Measured on YCo6Ge6 (P6/mmm): density 8.17 g/cm³."], "notes_on_the_results": {"notes": ["Another structure of this formula, one built by analogy with a form of YFe₆Ge₆, in space group Cmcm, lies 2 meV per atom above the crystal, which counts as a tie, and has nearly the same volume."]}, "run_times": {"relaxation_and_ground_state": ["The learned potential PET-OMat, first guess at the structure, which DFT may not use (13 atoms): 11 s on 4 vCPUs (AMD EPYC).", "r²SCAN single point, 5 runs (13 atoms): from 18 s (180 k-points, light settings) to 9.5 min (180 k-points, spin-polarised, light settings) on 4 vCPUs (Intel Xeon), summing to 12 min.", "r²SCAN single point, 21 runs: from 20 s (13 atoms, 180 k-points, spin-polarised, light settings) to 3.4 min (26 atoms, 240 k-points, spin-polarised) on 16 vCPUs (Intel Xeon), summing to 19 min.", "r²SCAN relaxation, 6 runs: from 13 s (13 atoms, 256 k-points, 5 steps) to 2.3 min (26 atoms, 120 k-points, spin-polarised, 6 steps) on 16 vCPUs (Intel Xeon), summing to 6.8 min.", "r²SCAN single point with band energies (26 atoms, 288 k-points, bands at 137 k-points, spin-polarised): 3.2 min on 16 vCPUs (Intel Xeon).", "Together these used 8.7 vCPU-hours."]}}